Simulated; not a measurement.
{"formula": "Fe3ZnAl4", "space_group": "P4/mmm", "property": "plasma frequency and Fermi velocity", "method": {"name": "r²SCAN", "program": "The DFT code and BoltzTraP2 26.3.1", "known_error": "In our tests on 28 metals, its plasma frequencies missed the measured ones by 13% in the median and were mostly too high, most of all in the magnets Fe and FeSn, at 1.7 and 2.6 times the measured."}, "notes": ["BoltzTraP2 interpolated the bands from 192 irreducible k-points. The sums over the Fermi surface are at 300 K, without spin–orbit coupling. The plasma frequency is Drude's, unscreened. All electrons are taken to have one mean free path λ, which isn't calculated. Correlations that make electrons heavier are left out.", "These are the figures of the magnetic order that is given, and can change much with that order.", "The remaining notes are on the crystal's structure and ground state.", "r²SCAN puts the magnetic metals Cr, Fe and Co too low in energy beside many of their compounds, so one that has been made can seem unstable, most of all where that element is among its competing phases.", "r²SCAN can give a metal moments that are too large, or that the real one lacks, and can choose the wrong order."], "caution": "The crystal's structure or ground state is in some doubt; see the notes after the results.", "structure": {"cell": {"a": 3.748, "c": 7.483}, "sites": [["Fe", "1a", 0, 0, 0], ["Fe", "1b", 0, 0, 0.5], ["Fe", "1c", 0.5, 0.5, 0], ["Zn", "1d", 0.5, 0.5, 0.5], ["Al", "4i", 0, 0.5, 0.2432]], "relaxed_in": "r²SCAN", "starting_structure": "a calculated one from the Alexandria database"}, "values": {"plasma_frequency_eV": 3.43, "rms_fermi_velocity_1e5_m_per_s": 3.64, "resistivity_times_mean_free_path_1e-16_ohm_m2": 16.5, "lowest_plasma_frequency_eV": 3.42, "highest_plasma_frequency_eV": 3.43, "resistivity_times_mean_free_path_along_best_axis_1e-16_ohm_m2": 15.9, "resistivity_times_mean_free_path_along_worst_axis_1e-16_ohm_m2": 17.8, "spin_polarisation_of_current_percent": -25}, "ground_state": {"method": "r²SCAN", "program": "dft", "energy_above_hull_meV_per_atom": 56, "magnetic_order": "ferrimagnetic"}, "notes_on_the_results": {"notes": ["The plasma frequency is 3.43 eV in the ab plane and 3.42 along c, with a root mean square of 3.43.", "The resistivity times λ is 15.9 × 10⁻¹⁶ Ω m² in the ab plane and 17.8 along c, with a harmonic mean of 16.5.", "The mean plasma frequency is 2.10 eV for the majority spin and 2.71 eV for the minority spin, which add in squares. In these sums the two spins have 0.13 and 0.32 states per eV and atom, with root-mean-square velocities of 4.15 and 3.41 × 10⁵ m/s. With one relaxation time, the current's spin polarisation is 25%, in favour of the minority spin.", "The remaining notes are on the crystal's structure and ground state.", "The crystal's relaxation moved far from the starting structure.", "Against the structure on which the magnetic orders were first compared, the lowest one's relaxation strains the crystal by up to 2.2%."]}, "run_times": {"this_property": ["r²SCAN single point with band energies, 3 runs (8 atoms, 968 k-points, spin-polarised): from 10 s (bands at 75 k-points) to 10 s (bands at 320 k-points) on 16 vCPUs (AMD EPYC), summing to 30 s.", "BoltzTraP2, band interpolation and Boltzmann transport, 2 runs (8 atoms, 10 bands): 8 s (192 irreducible k-points) and 10 s (75 irreducible k-points) on 4 vCPUs (AMD EPYC).", "Together these used 9.2 vCPU-minutes."]}}